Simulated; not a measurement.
{"material": "amorphous SiO₂/largely crystalline HfO₂ with an oxide layer of 75% V and 25% Dy", "family": "dipole layers between amorphous silica and largely crystalline hafnia", "design": {"dopant": "V", "codopant": "Dy", "share": 25}, "added_cations_1e14_per_cm2": {"Dy": 1.81, "V": 5.44}, "method": "Learned potentials made this structure. NEP89 quenched the two films, and PET-MAD relaxed them, and then, with every mass set to 25 u, melted the middle of the stack at 5000 K, held it at 3200 K for 4.5 ps, cooled it to 1400 K in 9 ps and then to 100 K, and relaxed it. r²SCAN in our DFT code at 500 eV (PAW, Γ point, dipole correction) then relaxed it for up to 12 steps, towards 0.12 eV/Å. Atoms tagged 0 stayed where the potentials put them, and those tagged 2 moved as one body. The undoped stacks' and crystalline oxides' values were calculated beforehand in our DFT code, with the same PAW files. A threshold shift is the vacuum step of a blank, which is the same stack with a layer of HfO₂, less this stack's. The learned potential is poor for open 4f shells, so it melted Y in place of Dy, and only the DFT relaxation tells the two apart. There Dy is trivalent, with its 4f electrons held in the core, so their levels are left out of the gap.", "check_against_measurements": "This method missed its check: for six elements, differences between mean shifts were 0.32 V off, where 0.25 was allowed and predicting no change gives 0.44. That supports a large change's direction, and not its size. The other quantities are unchecked. Measured with Dy alone, in other stacks: about −0.25 V from a 1 nm cap, of which an unknown share reached the interface (Van Elshocht et al., Journal of Vacuum Science and Technology B 27, 209, 2009). No measured shift was compared for V.", "limits": "There is no silicon channel, gate metal or fixed charge, and the layer was put at the interface by hand. The potentials have no explicit long-range electrostatics. PET-MAD's energies favour large dipoles more than r²SCAN's do, so it probably exaggerates differences between layers. The slab's free faces can set its gap. The melt's height is fixed by an assumed volume for each oxide, which the added thickness mostly repeats.", "note": "This is one small glass. Its step scatters from glass to glass by 0.6 to 1.2 V, depending on the layer, so only the mean of many is a prediction. A state's shares are as our DFT code divides it among the atoms, and another division would give other shares.", "caution": "Some of these results are doubtful; see the notes after them.", "zero_of_the_shifts": "The blank only adds HfO₂ to HfO₂, which should shift nothing, yet its vacuum step lies 0.26 ± 0.05 V from that of the stack with no layer, for an unknown cause. So the zero of these shifts is unsure by about that much, and those from the blank were mostly more negative than the measured ones. This layer's mean shift is negative from the blank and positive from the stack with no layer, so the calculation doesn't show which way it moves a threshold.", "threshold_shift_of_all_cells_V": {"mean": -0.246, "standard_error": 0.07, "cells": 124, "mean_from_the_stack_with_no_layer": 0.017}, "r2SCAN": {"vacuum_step_hafnia_less_silica_eV": -1.539, "slab_gap_eV": 2.386, "highest_filled_state_shares": {"O": 0.94, "Si": 0.03, "Hf": 0.0, "V": 0.01, "Dy": 0.02}, "lowest_empty_state_shares": {"O": 0.27, "Si": 0.0, "Hf": 0.02, "V": 0.7, "Dy": 0.0}, "threshold_shift_V": -0.283, "largest_force_left_eV_per_angstrom": 0.083, "dopants": {"Dy": {"effective_coordination_number": 4.72, "oxygen_bond_angstrom": 2.211, "share_of_its_oxygens_on_Si": 0.1, "share_of_its_oxygens_on_Hf": 0.3}, "V": {"effective_coordination_number": 3.67, "oxygen_bond_angstrom": 1.701, "share_of_its_oxygens_on_Si": 0.14, "share_of_its_oxygens_on_Hf": 0.45}}, "Si_O_Si_bridges": 46, "oxygens_on_one_Si": 4, "O_O_bonds": 0}, "structure_from_the_learned_potentials": {"cell_angstrom": [10.5, 10.5, 30.0], "elements": "O O Si O O O O O O Si Si Si Si O O Si O Si O O O Si Si O O Si O O Si O O O O Si O Si Si O O Si O O O O O O O O Si O O O Si O O O O Si Si Si Si O Si Si O O O O O Si O O Hf O O Hf O Hf Hf O O O Hf Hf O O Hf O Hf O Hf O O O Hf O Hf O O O O O Hf O O O O O O O O O O O O O O O O Hf O O Hf Hf O O O Hf O O Hf Hf O O O Hf O O Hf Hf O Hf Hf Hf O O V Dy O V O O O V O V V O O O O O O O Dy O O O V O", "tags": "11001001010010001110111011101010100111100110100101100101011000010011101021212121212121112222221211111221222211121111211111121122221122221221212211111111111111111111111111", "positions_angstrom": [[0.65, 3.545, 12.624], [4.377, 8.614, 9.945], [0.344, 5.976, 6.284], [9.718, 9.804, 5.473], [4.995, 4.914, 10.401], [4.152, 6.838, 7.971], [7.251, 0.693, 5.357], [9.71, 4.686, 10.712], [0.529, 8.757, 7.591], [6.968, 10.1, 11.428], [0.458, 9.596, 8.963], [3.5, 6.407, 6.544], [5.68, 5.642, 11.674], [6.832, 5.11, 6.834], [0.654, 3.058, 8.016], [5.507, 4.121, 6.703], [6.88, 10.284, 9.831], [9.516, 8.681, 11.266], [7.89, 5.743, 9.174], [6.113, 8.684, 7.977], [2.01, 2.582, 10.053], [5.333, 3.415, 9.835], [8.569, 5.813, 10.651], [4.323, 5.068, 6.087], [0.361, 9.188, 12.085], [1.844, 9.399, 11.42], [8.287, 4.889, 15.931], [5.189, 3.599, 8.211], [0.675, 2.1, 9.304], [5.562, 2.706, 5.831], [7.302, 5.65, 11.662], [8.28, 10.356, 7.56], [7.509, 0.953, 12.024], [6.818, 10.139, 8.244], [4.544, 0.043, 5.441], [1.824, 3.024, 13.611], [3.0, 1.895, 11.121], [5.5, 9.71, 12.016], [9.596, 9.39, 9.808], [5.759, 1.071, 5.994], [3.595, 9.379, 7.591], [5.226, 7.148, 11.892], [4.424, 2.183, 10.418], [9.48, 6.137, 7.214], [2.99, 2.478, 12.619], [8.721, 3.647, 7.564], [3.735, 7.748, 5.582], [1.645, 8.97, 9.869], [0.486, 8.895, 5.957], [10.061, 2.175, 10.489], [9.46, 7.101, 11.013], [1.92, 6.02, 6.762], [4.563, 8.34, 8.395], [8.6, 3.194, 12.487], [1.916, 9.595, 5.512], [6.744, 3.051, 10.6], [0.292, 7.362, 5.388], [4.516, 8.518, 11.536], [7.171, 2.512, 12.113], [8.717, 0.44, 6.089], [3.476, 9.358, 5.963], [0.119, 4.393, 5.805], [10.071, 3.192, 6.8], [9.921, 3.368, 11.602], [9.642, 1.796, 6.087], [0.574, 0.648, 8.587], [3.016, 8.56, 12.165], [2.446, 0.393, 11.332], [5.05, 4.866, 12.946], [8.234, 5.179, 7.701], [8.078, 9.021, 11.908], [5.866, 0.78, 7.59], [6.635, 5.938, 23.116], [9.789, 7.249, 17.02], [4.886, 7.051, 22.825], [6.447, 6.974, 19.315], [6.634, 4.565, 24.588], [4.798, 4.046, 20.545], [1.388, 3.274, 24.216], [1.433, 8.126, 19.007], [3.137, 4.565, 24.587], [6.624, 0.457, 20.988], [8.387, 8.524, 24.212], [2.868, 1.95, 18.799], [1.389, 9.78, 22.63], [8.426, 0.336, 19.047], [8.38, 4.277, 20.489], [1.354, 0.54, 19.044], [3.135, 5.938, 23.114], [3.136, 9.815, 24.588], [10.136, 0.691, 23.112], [10.136, 4.568, 24.589], [3.137, 2.124, 24.643], [6.637, 7.374, 24.641], [1.446, 9.624, 20.492], [1.388, 4.529, 22.632], [10.187, 7.081, 19.326], [10.064, 5.717, 20.934], [6.882, 5.742, 20.895], [4.879, 2.477, 19.154], [2.996, 3.328, 17.27], [8.385, 4.529, 22.634], [8.387, 3.274, 24.216], [10.175, 8.472, 20.769], [10.136, 2.126, 24.64], [3.136, 7.374, 24.639], [4.886, 1.803, 22.826], [10.136, 7.377, 24.64], [1.857, 8.496, 16.015], [1.263, 5.59, 19.059], [8.321, 7.941, 19.177], [8.385, 9.779, 22.628], [8.886, 1.864, 14.934], [10.144, 0.44, 20.968], [6.468, 8.415, 20.737], [6.667, 3.171, 20.772], [8.386, 7.054, 22.825], [3.029, 5.603, 21.02], [10.292, 1.516, 17.116], [6.761, 1.676, 19.308], [3.239, 0.416, 20.826], [8.656, 5.464, 18.689], [10.055, 1.654, 19.234], [6.636, 0.688, 23.116], [10.066, 3.102, 20.8], [6.355, 1.634, 16.922], [10.136, 9.817, 24.582], [1.388, 8.524, 24.212], [4.886, 9.776, 22.631], [1.388, 1.806, 22.825], [8.349, 9.497, 20.54], [1.245, 4.24, 20.592], [4.887, 4.527, 22.631], [6.637, 2.124, 24.642], [6.637, 9.815, 24.587], [4.887, 8.522, 24.215], [1.191, 1.903, 14.617], [8.386, 1.805, 22.825], [3.136, 0.688, 23.117], [3.084, 6.823, 19.405], [1.386, 7.054, 22.824], [4.796, 9.553, 20.51], [10.135, 5.94, 23.117], [4.887, 3.273, 24.214], [5.201, 4.345, 15.6], [8.358, 2.883, 18.914], [0.216, 8.292, 15.693], [7.041, 3.069, 15.316], [3.164, 8.366, 20.807], [10.276, 1.192, 15.495], [2.951, 3.126, 20.551], [0.75, 4.642, 16.369], [4.67, 8.022, 18.745], [1.884, 4.613, 17.471], [6.85, 6.772, 17.199], [8.384, 6.077, 17.059], [5.217, 0.324, 17.103], [2.595, 4.224, 14.39], [3.58, 0.692, 17.24], [1.106, 3.133, 18.792], [6.274, 2.699, 13.412], [0.036, 7.443, 14.378], [5.361, 9.513, 16.091], [4.89, 5.533, 19.25], [3.869, 7.85, 16.385], [4.06, 6.625, 14.678], [10.093, 9.933, 15.354], [2.948, 6.121, 17.383], [4.203, 4.98, 14.441], [5.608, 10.41, 18.756]]}, "structure_after_r2SCAN": {"cell_angstrom": [10.5, 10.5, 30.0], "elements": "O O Si O O O O O O Si Si Si Si O O Si O Si O O O Si Si O O Si O O Si O O O O Si O Si Si O O Si O O O O O O O O Si O O O Si O O O O Si Si Si Si O Si Si O O O O O Si O O Hf O O Hf O Hf Hf O O O Hf Hf O O Hf O Hf O Hf O O O Hf O Hf O O O O O Hf O O O O O O O O O O O O O O O O Hf O O Hf Hf O O O Hf O O Hf Hf O O O Hf O O Hf Hf O Hf Hf Hf O O V Dy O V O O O V O V V O O O O O O O Dy O O O V O", "tags": "11001001010010001110111011101010100111100110100101100101011000010011101021212121212121112222221211111221222211121111211111121122221122221221212211111111111111111111111111", "positions_angstrom": [[0.677, 3.738, 12.515], [4.361, 8.669, 9.928], [0.344, 5.976, 6.284], [9.718, 9.804, 5.473], [4.981, 4.874, 10.438], [4.152, 6.838, 7.971], [7.251, 0.693, 5.357], [9.676, 4.688, 10.583], [0.529, 8.757, 7.591], [6.955, 10.144, 11.438], [0.458, 9.596, 8.963], [3.5, 6.407, 6.544], [5.683, 5.652, 11.668], [6.832, 5.11, 6.834], [0.654, 3.058, 8.016], [5.507, 4.121, 6.703], [6.894, 10.313, 9.835], [9.512, 8.688, 11.275], [7.856, 5.79, 9.153], [6.113, 8.684, 7.977], [2.085, 2.533, 10.008], [5.352, 3.396, 9.838], [8.544, 5.825, 10.626], [4.323, 5.068, 6.087], [0.366, 9.194, 12.076], [1.858, 9.42, 11.439], [8.075, 5.356, 16.043], [5.189, 3.599, 8.211], [0.723, 2.092, 9.288], [5.562, 2.706, 5.831], [7.306, 5.607, 11.667], [8.28, 10.356, 7.56], [7.42, 0.999, 12.094], [6.818, 10.139, 8.244], [4.544, 0.043, 5.441], [1.8, 3.231, 13.558], [3.025, 1.908, 11.157], [5.492, 9.728, 12.021], [9.601, 9.351, 9.798], [5.759, 1.071, 5.994], [3.595, 9.379, 7.591], [5.291, 7.184, 11.781], [4.47, 2.166, 10.475], [9.48, 6.137, 7.214], [2.961, 2.582, 12.623], [8.721, 3.647, 7.564], [3.735, 7.748, 5.582], [1.668, 9.036, 9.877], [0.486, 8.895, 5.957], [10.136, 2.183, 10.492], [9.42, 7.099, 11.064], [1.92, 6.02, 6.762], [4.563, 8.34, 8.395], [8.667, 3.199, 12.441], [1.916, 9.595, 5.512], [6.784, 3.063, 10.58], [0.292, 7.362, 5.388], [4.524, 8.541, 11.511], [7.202, 2.579, 12.121], [8.717, 0.44, 6.089], [3.476, 9.358, 5.963], [0.119, 4.393, 5.805], [10.071, 3.192, 6.8], [9.95, 3.425, 11.529], [9.642, 1.796, 6.087], [0.574, 0.648, 8.587], [3.028, 8.543, 12.148], [2.47, 0.417, 11.445], [5.021, 5.018, 13.002], [8.234, 5.179, 7.701], [8.091, 9.089, 11.916], [5.866, 0.78, 7.59], [6.444, 6.533, 23.183], [9.633, 7.703, 17.103], [4.695, 7.646, 22.892], [6.285, 7.534, 19.385], [6.443, 5.16, 24.655], [4.623, 4.615, 20.625], [1.197, 3.869, 24.283], [1.224, 8.696, 19.076], [2.946, 5.16, 24.654], [6.441, 1.034, 21.047], [8.196, 9.119, 24.279], [2.693, 2.51, 18.901], [1.198, 10.374, 22.696], [8.25, 0.919, 19.101], [8.181, 4.84, 20.576], [1.17, 1.115, 19.146], [2.944, 6.533, 23.181], [2.945, 10.41, 24.655], [9.945, 1.286, 23.179], [9.945, 5.162, 24.656], [2.946, 2.719, 24.71], [6.446, 7.969, 24.708], [1.251, 10.187, 20.563], [1.197, 5.124, 22.699], [9.978, 7.66, 19.398], [9.866, 6.3, 20.991], [6.693, 6.316, 20.986], [4.696, 3.045, 19.24], [2.824, 3.864, 17.348], [8.194, 5.124, 22.7], [8.196, 3.869, 24.283], [9.977, 9.052, 20.839], [9.945, 2.721, 24.707], [2.944, 7.969, 24.706], [4.695, 2.398, 22.893], [9.945, 7.972, 24.707], [1.871, 8.742, 16.05], [1.058, 6.165, 19.098], [8.132, 8.55, 19.223], [8.194, 10.374, 22.695], [8.806, 2.131, 14.985], [9.937, 1.023, 21.033], [6.278, 8.977, 20.805], [6.486, 3.733, 20.844], [8.195, 7.649, 22.892], [2.819, 6.208, 21.076], [10.206, 2.056, 17.178], [6.576, 2.252, 19.352], [3.073, 1.01, 20.882], [8.345, 6.055, 18.774], [9.873, 2.234, 19.303], [6.445, 1.283, 23.182], [9.884, 3.687, 20.869], [6.212, 2.132, 17.001], [9.944, 10.412, 24.649], [1.196, 9.119, 24.279], [4.695, 10.371, 22.698], [1.197, 2.401, 22.892], [8.156, 10.089, 20.601], [1.057, 4.835, 20.656], [4.696, 5.122, 22.697], [6.446, 2.719, 24.709], [6.446, 10.41, 24.654], [4.696, 9.117, 24.281], [1.115, 2.212, 14.636], [8.195, 2.4, 22.891], [2.945, 1.284, 23.183], [2.893, 7.408, 19.454], [1.195, 7.649, 22.89], [4.619, 10.135, 20.582], [9.944, 6.534, 23.183], [4.696, 3.868, 24.281], [5.093, 4.533, 15.623], [8.178, 3.464, 18.977], [0.204, 8.628, 15.804], [7.014, 3.413, 15.339], [2.984, 8.958, 20.849], [10.227, 1.57, 15.591], [2.763, 3.719, 20.63], [0.654, 5.219, 16.374], [4.511, 8.55, 18.781], [1.716, 5.151, 17.547], [6.635, 7.336, 17.212], [8.165, 6.598, 17.113], [5.031, 0.843, 17.175], [2.535, 4.465, 14.316], [3.413, 1.254, 17.353], [0.929, 3.714, 18.859], [6.339, 2.922, 13.414], [-0.08, 7.826, 14.477], [5.145, 10.045, 16.142], [4.728, 6.09, 19.336], [3.939, 8.17, 16.403], [4.063, 6.86, 14.727], [10.137, 10.31, 15.573], [2.835, 6.612, 17.486], [4.136, 5.212, 14.461], [5.451, 10.943, 18.825]]}, "notes_on_the_results": {"known_limit": "Where our DFT code holds a lanthanide's 4f shell in the core, it uses pslibrary's PAW files with an added f projector. That projector was set by agreement with VASP, so a repeat in VASP isn't wholly independent. "}, "run_times": ["melt and quench of 2 cells with the learned potential PET-MAD, 64 runs (170 atoms): 2,067 to 5,485 s each on 4 vCPUs (AMD EPYC, Intel Xeon).", "r²SCAN relaxation in our DFT code, 127 runs (170 atoms): 118 to 1,572 s each on 16 vCPUs (AMD EPYC, Intel Xeon).", "HSE06 single point in our DFT code, 4 runs (170 atoms): 917 to 1,765 s each on 16 vCPUs (AMD EPYC, Intel Xeon)."]}